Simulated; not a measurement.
{"series": "addition to dangling bonds, as the site changes (reaction: C₂H₂(g) → C₂H₂*; crystal: 4H-SiC; face: (0001) with bilayer steps; cover of the other sites: H)", "what_changes": "the site", "about": "These values are gathered from the members' own records, and the series may have further members that aren't given here. A pair of members is compared in the methods that have both. The methods disagree on it if two put it in opposite orders, each by more than any stated margin, and it's otherwise too close to tell if one is within that margin. Signs are counted likewise. A percentage is null where the mean size is within the margin. Agreement between methods doesn't show that they're right.", "quantities": [{"quantity": "the barrier from the lowest earlier minimum on the surface to the saddle, in eV", "methods_and_checks": ["Plane-wave PAW DFT on slabs in the DFT code, with no zero-point terms. A learned potential proposed the structures, r²SCAN+rVV10 converged them, and any other method is a single point on those. This sort of step missed our check against measurements. Against the measured activation energy of acetylene's sticking on Si(001), with zero-point terms added and the lowest of our mechanisms, r²SCAN+rVV10 was 0.50 eV too low (311% of its size). On the same structures the error was 0.48 eV (302%) in HSE06-D3(BJ), 0.41 eV (255%) in rev-vdW-DF2, 0.01 eV (6%) in RPBE. An apparent activation energy of sticking is only a rough measure of the saddle's energy from the gas. RPBE has no dispersion term, so can put a state that dispersion binds, as it does a large adsorbed molecule, far too high. The methods' agreement is therefore also counted without it."], "members": [{"member": "at an atom of a step's edge and a top atom bonded to it (bare C and bare Si)", "r²SCAN+rVV10": 0.05, "HSE06-D3(BJ)": 0.1, "rev-vdW-DF2": 0.05, "RPBE": 0.07, "ωB97M-V": 0.18}, {"member": "at an atom of a step's edge and the lower terrace's nearest (bare C and bare Si)", "note": "No path was found."}, {"member": "at two neighbouring atoms of a step's edge (bare C and bare C)", "note": "Its own record lists a doubt.", "r²SCAN+rVV10": 0.32, "HSE06-D3(BJ)": 0.34, "rev-vdW-DF2": 0.29, "RPBE": 0.54, "ωB97M-V": 0.48}], "agreement": {"margin": 0.03, "all methods but RPBE": {"on_each_member's_sign": {"agree": 2, "disagree": 0}, "on_each_pair's_order": {"agree": 1, "disagree": 0}}, "all methods": {"on_each_member's_sign": {"agree": 2, "disagree": 0}, "on_each_pair's_order": {"agree": 1, "disagree": 0}}, "HSE06-D3(BJ) against r²SCAN+rVV10": {"on_each_member's_sign": {"agree": 2, "disagree": 0}, "on_each_pair's_order": {"agree": 1, "disagree": 0}, "mean_difference": 0.035, "mean_absolute_difference_as_percent_of_the_mean_size": 18.9, "mean_absolute_difference_in_changes_between_members_as_percent_of_their_mean_size": 11.1}, "rev-vdW-DF2 against r²SCAN+rVV10": {"on_each_member's_sign": {"agree": 2, "disagree": 0}, "on_each_pair's_order": {"agree": 1, "disagree": 0}, "mean_difference": -0.015, "mean_absolute_difference_as_percent_of_the_mean_size": 8.1, "mean_absolute_difference_in_changes_between_members_as_percent_of_their_mean_size": 11.1}, "ωB97M-V against r²SCAN+rVV10": {"on_each_member's_sign": {"agree": 2, "disagree": 0}, "on_each_pair's_order": {"agree": 1, "disagree": 0}, "mean_difference": 0.145, "mean_absolute_difference_as_percent_of_the_mean_size": 78.4, "mean_absolute_difference_in_changes_between_members_as_percent_of_their_mean_size": 11.1}, "RPBE against r²SCAN+rVV10": {"on_each_member's_sign": {"agree": 2, "disagree": 0}, "on_each_pair's_order": {"agree": 1, "disagree": 0}, "mean_difference": 0.12, "mean_absolute_difference_as_percent_of_the_mean_size": 64.9, "mean_absolute_difference_in_changes_between_members_as_percent_of_their_mean_size": 74.1}}}, {"quantity": "the largest rise on the whole way from the reactants to the products, any desorption included, in eV", "methods_and_checks": ["Plane-wave PAW DFT on slabs in the DFT code, with no zero-point terms. A learned potential proposed the structures, r²SCAN+rVV10 converged them, and any other method is a single point on those. This sort of step missed our check against measurements. Against the measured activation energy of acetylene's sticking on Si(001), with zero-point terms added and the lowest of our mechanisms, r²SCAN+rVV10 was 0.50 eV too low (311% of its size). On the same structures the error was 0.48 eV (302%) in HSE06-D3(BJ), 0.41 eV (255%) in rev-vdW-DF2, 0.01 eV (6%) in RPBE. An apparent activation energy of sticking is only a rough measure of the saddle's energy from the gas. RPBE has no dispersion term, so can put a state that dispersion binds, as it does a large adsorbed molecule, far too high. The methods' agreement is therefore also counted without it."], "members": [{"member": "at an atom of a step's edge and a top atom bonded to it (bare C and bare Si)", "r²SCAN+rVV10": 0.05, "HSE06-D3(BJ)": 0.1, "rev-vdW-DF2": 0.05, "RPBE": 0.07, "ωB97M-V": 0.18}, {"member": "at an atom of a step's edge and the lower terrace's nearest (bare C and bare Si)", "note": "No path was found."}, {"member": "at two neighbouring atoms of a step's edge (bare C and bare C)", "note": "Its own record lists a doubt.", "r²SCAN+rVV10": 0.32, "HSE06-D3(BJ)": 0.34, "rev-vdW-DF2": 0.29, "RPBE": 0.61, "ωB97M-V": 0.48}], "agreement": {"margin": 0.03, "all methods but RPBE": {"on_each_member's_sign": {"agree": 2, "disagree": 0}, "on_each_pair's_order": {"agree": 1, "disagree": 0}}, "all methods": {"on_each_member's_sign": {"agree": 2, "disagree": 0}, "on_each_pair's_order": {"agree": 1, "disagree": 0}}, "HSE06-D3(BJ) against r²SCAN+rVV10": {"on_each_member's_sign": {"agree": 2, "disagree": 0}, "on_each_pair's_order": {"agree": 1, "disagree": 0}, "mean_difference": 0.035, "mean_absolute_difference_as_percent_of_the_mean_size": 18.9, "mean_absolute_difference_in_changes_between_members_as_percent_of_their_mean_size": 11.1}, "rev-vdW-DF2 against r²SCAN+rVV10": {"on_each_member's_sign": {"agree": 2, "disagree": 0}, "on_each_pair's_order": {"agree": 1, "disagree": 0}, "mean_difference": -0.015, "mean_absolute_difference_as_percent_of_the_mean_size": 8.1, "mean_absolute_difference_in_changes_between_members_as_percent_of_their_mean_size": 11.1}, "ωB97M-V against r²SCAN+rVV10": {"on_each_member's_sign": {"agree": 2, "disagree": 0}, "on_each_pair's_order": {"agree": 1, "disagree": 0}, "mean_difference": 0.145, "mean_absolute_difference_as_percent_of_the_mean_size": 78.4, "mean_absolute_difference_in_changes_between_members_as_percent_of_their_mean_size": 11.1}, "RPBE against r²SCAN+rVV10": {"on_each_member's_sign": {"agree": 2, "disagree": 0}, "on_each_pair's_order": {"agree": 1, "disagree": 0}, "mean_difference": 0.155, "mean_absolute_difference_as_percent_of_the_mean_size": 83.8, "mean_absolute_difference_in_changes_between_members_as_percent_of_their_mean_size": 100.0}}}, {"quantity": "the saddle's energy from the gas, in eV", "methods_and_checks": ["Plane-wave PAW DFT on slabs in the DFT code, with no zero-point terms. A learned potential proposed the structures, r²SCAN+rVV10 converged them, and any other method is a single point on those. This sort of step missed our check against measurements. Against the measured activation energy of acetylene's sticking on Si(001), with zero-point terms added and the lowest of our mechanisms, r²SCAN+rVV10 was 0.50 eV too low (311% of its size). On the same structures the error was 0.48 eV (302%) in HSE06-D3(BJ), 0.41 eV (255%) in rev-vdW-DF2, 0.01 eV (6%) in RPBE. An apparent activation energy of sticking is only a rough measure of the saddle's energy from the gas. RPBE has no dispersion term, so can put a state that dispersion binds, as it does a large adsorbed molecule, far too high. The methods' agreement is therefore also counted without it."], "members": [{"member": "at an atom of a step's edge and a top atom bonded to it (bare C and bare Si)", "r²SCAN+rVV10": -0.59, "HSE06-D3(BJ)": -0.62, "rev-vdW-DF2": -0.49, "RPBE": 0.03, "ωB97M-V": -0.5}, {"member": "at an atom of a step's edge and the lower terrace's nearest (bare C and bare Si)", "note": "No path was found."}, {"member": "at two neighbouring atoms of a step's edge (bare C and bare C)", "note": "Its own record lists a doubt.", "r²SCAN+rVV10": 0.12, "HSE06-D3(BJ)": 0.07, "rev-vdW-DF2": 0.09, "RPBE": 0.61, "ωB97M-V": 0.23}], "agreement": {"margin": 0.03, "all methods but RPBE": {"on_each_member's_sign": {"agree": 2, "disagree": 0}, "on_each_pair's_order": {"agree": 1, "disagree": 0}}, "all methods": {"on_each_member's_sign": {"agree": 1, "disagree": 0, "too_close_to_tell": 1}, "on_each_pair's_order": {"agree": 1, "disagree": 0}}, "HSE06-D3(BJ) against r²SCAN+rVV10": {"on_each_member's_sign": {"agree": 2, "disagree": 0}, "on_each_pair's_order": {"agree": 1, "disagree": 0}, "mean_difference": -0.04, "mean_absolute_difference_as_percent_of_the_mean_size": 11.3, "mean_absolute_difference_in_changes_between_members_as_percent_of_their_mean_size": 2.8}, "rev-vdW-DF2 against r²SCAN+rVV10": {"on_each_member's_sign": {"agree": 2, "disagree": 0}, "on_each_pair's_order": {"agree": 1, "disagree": 0}, "mean_difference": 0.035, "mean_absolute_difference_as_percent_of_the_mean_size": 18.3, "mean_absolute_difference_in_changes_between_members_as_percent_of_their_mean_size": 18.3}, "ωB97M-V against r²SCAN+rVV10": {"on_each_member's_sign": {"agree": 2, "disagree": 0}, "on_each_pair's_order": {"agree": 1, "disagree": 0}, "mean_difference": 0.1, "mean_absolute_difference_as_percent_of_the_mean_size": 28.2, "mean_absolute_difference_in_changes_between_members_as_percent_of_their_mean_size": 2.8}, "RPBE against r²SCAN+rVV10": {"on_each_member's_sign": {"agree": 1, "disagree": 0, "too_close_to_tell": 1}, "on_each_pair's_order": {"agree": 1, "disagree": 0}, "mean_difference": 0.555, "mean_absolute_difference_as_percent_of_the_mean_size": 156.3, "mean_absolute_difference_in_changes_between_members_as_percent_of_their_mean_size": 18.3}}}, {"quantity": "the adsorption energy, in eV", "methods_and_checks": ["Plane-wave PAW DFT on slabs in the DFT code, with no zero-point terms. A learned potential proposed the structures, r²SCAN+rVV10 converged them, and any other method is a single point on those. This sort of step missed our check against measurements. Against the measured activation energy of acetylene's sticking on Si(001), with zero-point terms added and the lowest of our mechanisms, r²SCAN+rVV10 was 0.50 eV too low (311% of its size). On the same structures the error was 0.48 eV (302%) in HSE06-D3(BJ), 0.41 eV (255%) in rev-vdW-DF2, 0.01 eV (6%) in RPBE. An apparent activation energy of sticking is only a rough measure of the saddle's energy from the gas. RPBE has no dispersion term, so can put a state that dispersion binds, as it does a large adsorbed molecule, far too high. The methods' agreement is therefore also counted without it."], "members": [{"member": "at an atom of a step's edge and a top atom bonded to it (bare C and bare Si)", "r²SCAN+rVV10": -0.64, "HSE06-D3(BJ)": -0.71, "rev-vdW-DF2": -0.54, "RPBE": -0.04, "ωB97M-V": -0.68}, {"member": "at two neighbouring atoms of a step's edge (bare C and bare C)", "note": "Its own record lists a doubt.", "r²SCAN+rVV10": -0.2, "HSE06-D3(BJ)": -0.26, "rev-vdW-DF2": -0.2, "RPBE": 0.08, "ωB97M-V": -0.25}], "agreement": {"margin": 0.03, "all methods but RPBE": {"on_each_member's_sign": {"agree": 2, "disagree": 0}, "on_each_pair's_order": {"agree": 1, "disagree": 0}}, "all methods": {"on_each_member's_sign": {"agree": 1, "disagree": 1}, "on_each_pair's_order": {"agree": 1, "disagree": 0}}, "HSE06-D3(BJ) against r²SCAN+rVV10": {"on_each_member's_sign": {"agree": 2, "disagree": 0}, "on_each_pair's_order": {"agree": 1, "disagree": 0}, "mean_difference": -0.065, "mean_absolute_difference_as_percent_of_the_mean_size": 15.5, "mean_absolute_difference_in_changes_between_members_as_percent_of_their_mean_size": 2.3}, "rev-vdW-DF2 against r²SCAN+rVV10": {"on_each_member's_sign": {"agree": 2, "disagree": 0}, "on_each_pair's_order": {"agree": 1, "disagree": 0}, "mean_difference": 0.05, "mean_absolute_difference_as_percent_of_the_mean_size": 11.9, "mean_absolute_difference_in_changes_between_members_as_percent_of_their_mean_size": 22.7}, "ωB97M-V against r²SCAN+rVV10": {"on_each_member's_sign": {"agree": 2, "disagree": 0}, "on_each_pair's_order": {"agree": 1, "disagree": 0}, "mean_difference": -0.045, "mean_absolute_difference_as_percent_of_the_mean_size": 10.7, "mean_absolute_difference_in_changes_between_members_as_percent_of_their_mean_size": 2.3}, "RPBE against r²SCAN+rVV10": {"on_each_member's_sign": {"agree": 1, "disagree": 1}, "on_each_pair's_order": {"agree": 1, "disagree": 0}, "mean_difference": 0.44, "mean_absolute_difference_as_percent_of_the_mean_size": 104.8, "mean_absolute_difference_in_changes_between_members_as_percent_of_their_mean_size": 72.7}}}, {"quantity": "the reaction energy, in eV", "methods_and_checks": ["Plane-wave PAW DFT on slabs in the DFT code, with no zero-point terms. A learned potential proposed the structures, r²SCAN+rVV10 converged them, and any other method is a single point on those. This sort of step missed our check against measurements. Against the measured activation energy of acetylene's sticking on Si(001), with zero-point terms added and the lowest of our mechanisms, r²SCAN+rVV10 was 0.50 eV too low (311% of its size). On the same structures the error was 0.48 eV (302%) in HSE06-D3(BJ), 0.41 eV (255%) in rev-vdW-DF2, 0.01 eV (6%) in RPBE. An apparent activation energy of sticking is only a rough measure of the saddle's energy from the gas. RPBE has no dispersion term, so can put a state that dispersion binds, as it does a large adsorbed molecule, far too high. The methods' agreement is therefore also counted without it."], "members": [{"member": "at an atom of a step's edge and a top atom bonded to it (bare C and bare Si)", "r²SCAN+rVV10": -3.0, "HSE06-D3(BJ)": -3.19, "rev-vdW-DF2": -2.86, "RPBE": -2.27, "ωB97M-V": -2.97}, {"member": "at an atom of a step's edge and the lower terrace's nearest (bare C and bare Si)", "r²SCAN+rVV10": -4.86, "HSE06-D3(BJ)": -5.22, "rev-vdW-DF2": -4.84, "RPBE": -4.04}, {"member": "at two neighbouring atoms of a step's edge (bare C and bare C)", "note": "Its own record lists a doubt.", "r²SCAN+rVV10": -3.97, "HSE06-D3(BJ)": -4.37, "rev-vdW-DF2": -4.17, "RPBE": -3.37, "ωB97M-V": -4.33}], "agreement": {"margin": 0.03, "all methods but RPBE": {"on_each_member's_sign": {"agree": 3, "disagree": 0}, "on_each_pair's_order": {"agree": 3, "disagree": 0}}, "all methods": {"on_each_member's_sign": {"agree": 3, "disagree": 0}, "on_each_pair's_order": {"agree": 3, "disagree": 0}}, "HSE06-D3(BJ) against r²SCAN+rVV10": {"on_each_member's_sign": {"agree": 3, "disagree": 0}, "on_each_pair's_order": {"agree": 3, "disagree": 0}, "mean_difference": -0.317, "mean_absolute_difference_as_percent_of_the_mean_size": 8.0, "mean_absolute_difference_in_changes_between_members_as_percent_of_their_mean_size": 11.3}, "rev-vdW-DF2 against r²SCAN+rVV10": {"on_each_member's_sign": {"agree": 3, "disagree": 0}, "on_each_pair's_order": {"agree": 3, "disagree": 0}, "mean_difference": -0.0133, "mean_absolute_difference_as_percent_of_the_mean_size": 3.0, "mean_absolute_difference_in_changes_between_members_as_percent_of_their_mean_size": 18.3}, "ωB97M-V against r²SCAN+rVV10": {"on_each_member's_sign": {"agree": 2, "disagree": 0}, "on_each_pair's_order": {"agree": 1, "disagree": 0}, "mean_difference": -0.165, "mean_absolute_difference_as_percent_of_the_mean_size": 5.6, "mean_absolute_difference_in_changes_between_members_as_percent_of_their_mean_size": 40.2}, "RPBE against r²SCAN+rVV10": {"on_each_member's_sign": {"agree": 3, "disagree": 0}, "on_each_pair's_order": {"agree": 3, "disagree": 0}, "mean_difference": 0.717, "mean_absolute_difference_as_percent_of_the_mean_size": 18.2, "mean_absolute_difference_in_changes_between_members_as_percent_of_their_mean_size": 11.8}}}]}